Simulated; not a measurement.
{"formula": "WMoO6", "space_group": "Amm2", "property": "Raman spectrum", "method": {"name": "harmonic modes at Γ, from force constants, Born charges and Raman tensors by perturbation theory in r²SCAN, with Placzek's formula for a powder's areas at 532 nm and 300 K, off resonance", "program": "The DFT code, with our own scripts for the modes, their symmetries and their areas", "known_error": "In our tests on 40 insulators, half of 110 measured Raman lines were met within 1.4%, and nine in ten within 7%; the line of largest area was the one that is measured strongest in 8 of 10 crystals (whose spectra we took from memory), and no efficiency was set against a measured one."}, "notes": ["Strongest means of largest area. Widths aren't calculated, and a narrow line may stand taller.", "Only a few kinds of bond are examined in naming a mode's motion, so it may also stretch others.", "Wavevectors q are in the reciprocal axes of the conventional cell.", "The values leave out spin–orbit coupling.", "The remaining notes are on the crystal's structure and ground state.", "The gap in r²SCAN is typically 20 to 30% too narrow, by our tests."], "caution": "Some of these results are doubtful; see the notes after them.", "values": {"lines_allowed_by_symmetry": 21, "strongest_line_cm-1": 860, "strongest_line_percent_of_area": 34, "strongest_line_efficiency_1e-9_per_cm_per_sr": 1700, "total_efficiency_1e-9_per_cm_per_sr": 5000, "lines": [{"frequency_cm-1": 85, "symmetry": "B2", "area_percent_of_strongest": 4, "kinetic_energy_and_motion": "Mo 40%, W 31%, O 28%"}, {"frequency_cm-1": 121, "symmetry": "B1", "area_percent_of_strongest": "<1", "kinetic_energy_and_motion": "O 76%, W 15%"}, {"frequency_cm-1": 122, "symmetry": "A1", "area_percent_of_strongest": 8, "kinetic_energy_and_motion": "Mo 42%, W 34%, O 24%"}, {"frequency_cm-1": 231, "symmetry": "B2", "area_percent_of_strongest": "<1", "kinetic_energy_and_motion": "O 99%"}, {"frequency_cm-1": 262, "symmetry": "B1", "area_percent_of_strongest": "<1", "kinetic_energy_and_motion": "O 57%, Mo 28%"}, {"frequency_cm-1": 266, "symmetry": "A2", "area_percent_of_strongest": 2, "kinetic_energy_and_motion": "O 100%"}, {"frequency_cm-1": 283, "symmetry": "A1", "area_percent_of_strongest": 4, "kinetic_energy_and_motion": "O 98%"}, {"frequency_cm-1": 284, "symmetry": "B2", "area_percent_of_strongest": 12, "kinetic_energy_and_motion": "O 84%"}, {"frequency_cm-1": 290, "symmetry": "A2", "area_percent_of_strongest": 20, "kinetic_energy_and_motion": "O 100%"}, {"frequency_cm-1": 312, "symmetry": "B1", "area_percent_of_strongest": 1, "kinetic_energy_and_motion": "O 99%"}, {"frequency_cm-1": 320, "symmetry": "A2", "area_percent_of_strongest": "<1", "kinetic_energy_and_motion": "O 100%"}, {"frequency_cm-1": 322, "symmetry": "A1", "area_percent_of_strongest": 17, "kinetic_energy_and_motion": "O 87%"}, {"frequency_cm-1": 346, "symmetry": "A1", "area_percent_of_strongest": 7, "kinetic_energy_and_motion": "O 77%, Mo 23%"}, {"frequency_cm-1": 347, "symmetry": "B2", "area_percent_of_strongest": 1, "kinetic_energy_and_motion": "O 80%"}, {"frequency_cm-1": 450, "symmetry": "B1", "area_percent_of_strongest": 3, "kinetic_energy_and_motion": "O 43%, Mo 37%, W 20%"}, {"frequency_cm-1": 584, "symmetry": "B1", "area_percent_of_strongest": "<1", "kinetic_energy_and_motion": "O 100%; stretches W–O and Mo–O"}, {"frequency_cm-1": 720, "symmetry": "B2", "area_percent_of_strongest": 34, "kinetic_energy_and_motion": "O 95%; stretches W–O"}, {"frequency_cm-1": 768, "symmetry": "B2", "area_percent_of_strongest": 21, "kinetic_energy_and_motion": "O 89%; stretches Mo–O"}, {"frequency_cm-1": 803, "symmetry": "A1", "area_percent_of_strongest": 54, "kinetic_energy_and_motion": "O 96%; stretches W–O"}, {"frequency_cm-1": 860, "symmetry": "A1", "area_percent_of_strongest": 100, "kinetic_energy_and_motion": "O 92%; stretches Mo–O"}, {"frequency_cm-1": 985, "symmetry": "A1", "area_percent_of_strongest": 6, "kinetic_energy_and_motion": "O 100%; stretches W–O and Mo–O"}], "optical_modes_by_where_symmetry_allows_them": {"Raman": "3A2", "Raman and infrared": "7A1 + 5B1 + 6B2"}, "mean_electronic_permittivity": 5.11}, "structure": {"cell": {"a": 7.364, "b": 5.512, "c": 5.559}, "sites": [["W", "2a", 0, 0, 0], ["Mo", "2b", 0.5, 0, 0.1482], ["O", "4c", 0.2509, 0, 0.0693], ["O", "4d", 0, 0.2455, 0.7965], ["O", "4e", 0.5, 0.2443, 0.3425]], "relaxed_in": "r²SCAN", "starting_structure": "a calculated one from the Materials Project"}, "ground_state": {"method": "r²SCAN", "program": "dft", "energy_above_hull_meV_per_atom": 7, "magnetic_order": "none"}, "notes_on_the_results": {"notes": ["In the vibration at 860 cm⁻¹, with the largest move of an atom taken as 0.1 Å, the first-order changes of length include −0.02 to +0.11 Å for Mo–O (1.73 to 1.89 Å long, and changing most at 1.73) and +0.01 to +0.02 Å for W–O (1.76 to 1.89 Å long).", "For the three strongest lines, the sites with at least 15% of the kinetic energy are: O3 (89%) in the A1 line at 860 cm⁻¹; O2 (94%) in the A1 line at 803 cm⁻¹; O2 (93%) in the B2 line at 720 cm⁻¹. An element's sites are numbered in the structure's order.", "With a least direct gap of only 1.93 eV in r²SCAN, the Raman strengths are rough, and in our test a gap of 1.2 eV gave ZnO the wrong strongest line. They grow fast as a gap narrows, so any error in the gap shows in them, and a laser of 2.33 eV that is near the real gap, or above it, gives other strengths, by resonance.", "Polar modes are given at their transverse frequencies, with only the Raman area that is scattered within about 15 cm⁻¹ of those. Their longitudinal and oblique waves scatter at other frequencies, up to 998 cm⁻¹, and are left out of the lines, the total and the shares.", "Its harmonic spectrum, by frozen waves, has a mode of 65i cm⁻¹ at q = (1/2, 0, 1), so the crystal may distort at 0 K, and all of this is for the undistorted structure."]}, "run_times": {"this_property": ["r²SCAN DFPT Γ-point phonons, permittivity and Born charges with their ground state (8 atoms, 128 k-points, further k-points of its own for the field's response): 18 s on 16 vCPUs (AMD EPYC).", "r²SCAN DFPT Γ-point phonons with their ground state (8 atoms, 512 k-points): 22 s on 16 vCPUs (AMD EPYC).", "r²SCAN DFPT Raman tensors and χ⁽²⁾ with their ground state (8 atoms, 108 k-points, 405-point k-mesh for the density and further k-points of its own for the field's response): 2.3 min on 16 vCPUs (AMD EPYC).", "Together these used 47 vCPU-minutes."]}}